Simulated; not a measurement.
{"material": "Ag(111) on Re-ended ReB₂(0001) (rhenium diboride structure)", "family": "metal films on borides", "design": {"metal": "Ag(111)", "substrate": "ReB2(0001):Re"}, "interface": "Ag(111) on Re-ended ReB₂(0001) (rhenium diboride structure)", "metal_structure": "fcc", "model": "A clean film on a clean face, at 0 K. It is strained to a common cell with at least six of its atoms to a layer, and never to a smaller one or a multiple of that, even where the two lattices match, so it usually meets the face at many different sites. The work of adhesion is the work to part them, or twice the metal's surface energy if that is less. The contact angle follows from it by the Young–Dupré equation.", "method": "r²SCAN+rVV10 with PAW at 450 eV, in the DFT code. The learned potential PET-MAD searched for the face's reconstruction and the film's placing, and DFT relaxed the lowest that it found, with the ceramic's lower half held and the film's outer layers rigid. There is no dipole correction. Each material's crystal and surface energy, and an insulator's band edges, were calculated once beforehand, and aren't among this design's timed runs.", "check_against_measurements": {"summary": "The work of adhesion was compared with published wetting, mostly read at second hand (Samsonov 1973, Passerone 2006 and 2007, and others). Nearly all is of liquid drops, whose works were divided by 0.78, the median ratio of the liquids' measured tensions to the calculated surface energies. On 18 pairs, changes were 1.21 J/m² off, against 1.36 for predicting none. All 18 were calculated to wet fully, though 13 were measured at over 90°, perhaps on oxidised faces. Each value is then twice the metal's surface energy, whatever the substrate. With one disputed pair, Cu on TiB₂, the method is no better than predicting no change. The height is unchecked. Those pairs are all on TiB₂, ZrB₂ and HfB₂, so the other borides are unchecked, as are films of Sb, Bi and compounds.", "properties": {"work of adhesion": {"bar": "missed, with an error in a change of 1.21 J/m² where at most 0.45 was allowed, and 55% of signs right where 80% were needed", "least_change_taken_as_resolved": "1.3 J/m²"}}}, "warnings": ["This face's ending names its highest atoms, or an ionic crystal's highest cation, which needn't make up its whole outer plane."], "work_of_adhesion_J_per_m2": 2.48, "work_to_part_J_per_m2": 2.82, "work_to_part_before_sides_relax_J_per_m2": 2.9, "work_to_part_by_PET_MAD_J_per_m2": 2.79, "given_back_as_sides_relax_J_per_m2": {"film": 0.04, "ceramic": 0.04}, "contact_angle_degrees": 0, "metal_surface_energy_J_per_m2": 1.24, "ceramic_surface_energy_mean_of_both_faces_J_per_m2": 4.27, "first_layer_above_highest_ceramic_atom_angstrom": 2.5, "first_layer_to_nearest_ceramic_atom": {"Ag–Re": {"least_angstrom": 2.71, "mean_angstrom": 2.78, "film_atoms": 7, "film_atoms_near_the_least": 7, "near_means_within_angstrom": 0.35}, "Ag–B": {"least_angstrom": 3.84, "mean_angstrom": 4.04, "film_atoms": 7, "film_atoms_near_the_least": 7, "near_means_within_angstrom": 0.35}}, "in_the_top_angstrom_of_a_cell_of_the_bare_face": "1 Re", "area_angstrom2": 50.9, "film_principal_strains": [0.0054, 0.0054], "angle_as_laid_between_film_shortest_in_plane_bond_and_face_shortest_repeat_degrees": 21.8, "k_mesh": [4, 4, 1], "crystals": ["ReB₂ is indexed in P63/mmc, with a = 2.897 Å, c = 7.457 Å, as DFT relaxed it. It started from the Crystallography Open Database's entry 2310090, which PET-MAD relaxed first."], "structure_relaxed_by_PET_MAD": {"cell_angstrom": [[-1.449, 7.527, 0.0], [-7.243, 2.509, 0.0], [0.0, 0.0, 33.454]], "elements": ["Re", "Re", "Re", "Re", "Re", "Re", "Re", "B", "B", "B", "B", "B", "B", "B", "B", "B", "B", "B", "B", "B", "B", "Re", "Re", "Re", "Re", "Re", "Re", "Re", "B", "B", "B", "B", "B", "B", "B", "B", "B", "B", "B", "B", "B", "B", "Re", "Re", "Re", "Re", "Re", "Re", "Re", "B", "B", "B", "B", "B", "B", "B", "B", "B", "B", "B", "B", "B", "B", "Re", "Re", "Re", "Re", "Re", "Re", "Re", "B", "B", "B", "B", "B", "B", "B", "B", "B", "B", "B", "B", "B", "B", "Ag", "Ag", "Ag", "Ag", "Ag", "Ag", "Ag", "Ag", "Ag", "Ag", "Ag", "Ag", "Ag", "Ag", "Ag", "Ag", "Ag", "Ag", "Ag", "Ag", "Ag", "Ag", "Ag", "Ag", "Ag", "Ag", "Ag", "Ag"], "positions_angstrom": [[-1.432, 4.202, 18.292], [-5.729, 6.71, 18.281], [-7.307, 4.216, 18.283], [-4.353, 4.106, 18.285], [-7.264, 9.201, 18.295], [-2.899, 1.672, 18.293], [-2.899, 6.661, 18.293], [-2.889, 3.343, 16.862], [-7.229, 5.868, 16.868], [-1.455, 0.823, 16.861], [-5.821, 3.346, 16.868], [-1.45, 5.853, 16.849], [-5.8, 8.365, 16.863], [-4.34, 5.826, 16.863], [-1.445, 4.183, 16.144], [-5.79, 6.688, 16.145], [-7.248, 4.184, 16.146], [-4.35, 4.174, 16.144], [-7.249, 9.2, 16.144], [-2.899, 1.67, 16.144], [-2.898, 6.684, 16.143], [-2.895, 3.342, 14.629], [-7.242, 5.855, 14.628], [-1.451, 0.833, 14.628], [-5.798, 3.344, 14.629], [-1.448, 5.853, 14.627], [-5.795, 8.364, 14.628], [-4.344, 5.85, 14.628], [-1.45, 4.18, 13.111], [-5.795, 6.69, 13.112], [-7.245, 4.181, 13.112], [-4.347, 4.179, 13.112], [-7.244, 9.199, 13.111], [-2.899, 1.671, 13.112], [-2.899, 6.689, 13.111], [-2.899, 3.344, 12.396], [-7.245, 5.854, 12.397], [-1.45, 0.836, 12.396], [-5.796, 3.345, 12.397], [-1.45, 5.854, 12.396], [-5.796, 8.363, 12.396], [-4.348, 5.853, 12.396], [-1.449, 4.182, 10.878], [-5.794, 6.691, 10.878], [-7.243, 4.182, 10.878], [-4.346, 4.182, 10.878], [-7.243, 9.2, 10.878], [-2.897, 1.673, 10.878], [-2.897, 6.691, 10.878], [-2.897, 3.345, 9.368], [-7.243, 5.854, 9.368], [-1.448, 0.836, 9.368], [-5.794, 3.345, 9.368], [-1.448, 5.854, 9.368], [-5.794, 8.363, 9.368], [-4.346, 5.854, 9.368], [-1.448, 4.182, 8.676], [-5.794, 6.69, 8.676], [-7.243, 4.182, 8.676], [-4.345, 4.182, 8.676], [-7.243, 9.2, 8.676], [-2.897, 1.672, 8.676], [-2.897, 6.69, 8.676], [-2.896, 3.345, 7.167], [-7.242, 5.854, 7.167], [-1.448, 0.836, 7.167], [-5.794, 3.345, 7.167], [-1.448, 5.854, 7.167], [-5.794, 8.363, 7.167], [-4.345, 5.854, 7.167], [-2.896, 5.017, 5.5], [-7.242, 7.526, 5.5], [-1.448, 2.508, 5.5], [-5.794, 5.017, 5.5], [-8.691, 10.036, 5.5], [-4.345, 2.508, 5.5], [-4.345, 7.526, 5.5], [-4.345, 4.181, 5.547], [-1.448, 4.181, 5.547], [-2.896, 1.672, 5.547], [-7.242, 4.181, 5.547], [-2.896, 6.69, 5.547], [-7.242, 9.199, 5.547], [-5.793, 6.69, 5.547], [-8.145, 11.226, 20.901], [-6.523, 6.612, 20.898], [-5.935, 9.52, 20.793], [-4.106, 4.98, 20.875], [-10.972, 10.253, 20.796], [-9.098, 5.502, 20.802], [-8.678, 8.427, 20.762], [-9.299, 9.973, 23.204], [-7.439, 5.31, 23.24], [-7.024, 8.213, 23.207], [-6.573, 11.063, 23.239], [-4.746, 6.422, 23.232], [-11.566, 11.778, 23.213], [-9.69, 7.12, 23.196], [-10.324, 8.674, 25.602], [-9.91, 11.542, 25.602], [-8.048, 6.882, 25.602], [-7.634, 9.749, 25.602], [-5.772, 5.09, 25.602], [-5.358, 7.957, 25.602], [-3.495, 3.297, 25.602], [-8.255, 11.303, 27.954], [-6.392, 6.643, 27.954], [-5.978, 9.51, 27.954], [-4.116, 4.851, 27.954], [-10.945, 10.227, 27.954], [-9.083, 5.568, 27.954], [-8.669, 8.435, 27.954]]}, "structure_relaxed_by_DFT": {"cell_angstrom": [[-1.449, 7.527, 0.0], [-7.243, 2.509, 0.0], [0.0, 0.0, 33.454]], "elements": ["Re", "Re", "Re", "Re", "Re", "Re", "Re", "B", "B", "B", "B", "B", "B", "B", "B", "B", "B", "B", "B", "B", "B", "Re", "Re", "Re", "Re", "Re", "Re", "Re", "B", "B", "B", "B", "B", "B", "B", "B", "B", "B", "B", "B", "B", "B", "Re", "Re", "Re", "Re", "Re", "Re", "Re", "B", "B", "B", "B", "B", "B", "B", "B", "B", "B", "B", "B", "B", "B", "Re", "Re", "Re", "Re", "Re", "Re", "Re", "B", "B", "B", "B", "B", "B", "B", "B", "B", "B", "B", "B", "B", "B", "Ag", "Ag", "Ag", "Ag", "Ag", "Ag", "Ag", "Ag", "Ag", "Ag", "Ag", "Ag", "Ag", "Ag", "Ag", "Ag", "Ag", "Ag", "Ag", "Ag", "Ag", "Ag", "Ag", "Ag", "Ag", "Ag", "Ag", "Ag"], "positions_angstrom": [[-1.428, 4.196, 18.264], [-5.722, 6.72, 18.26], [-7.31, 4.224, 18.259], [-4.354, 4.1, 18.261], [-7.251, 9.211, 18.265], [-2.9, 1.679, 18.277], [-2.907, 6.671, 18.265], [-2.887, 3.35, 16.848], [-7.224, 5.875, 16.855], [-1.454, 0.828, 16.849], [-5.824, 3.352, 16.854], [-1.449, 5.858, 16.838], [-5.799, 8.369, 16.849], [-4.338, 5.826, 16.852], [-1.443, 4.186, 16.13], [-5.785, 6.69, 16.131], [-7.249, 4.189, 16.132], [-4.351, 4.172, 16.131], [-7.248, 9.203, 16.13], [-2.897, 1.673, 16.129], [-2.898, 6.685, 16.13], [-2.894, 3.347, 14.605], [-7.239, 5.86, 14.605], [-1.45, 0.834, 14.605], [-5.801, 3.346, 14.605], [-1.448, 5.856, 14.604], [-5.796, 8.366, 14.605], [-4.344, 5.849, 14.605], [-1.447, 4.182, 13.1], [-5.793, 6.692, 13.102], [-7.245, 4.183, 13.102], [-4.346, 4.18, 13.101], [-7.243, 9.201, 13.099], [-2.897, 1.673, 13.1], [-2.898, 6.69, 13.099], [-2.897, 3.345, 12.372], [-7.242, 5.855, 12.371], [-1.449, 0.836, 12.372], [-5.795, 3.346, 12.371], [-1.448, 5.854, 12.372], [-5.794, 8.364, 12.372], [-4.346, 5.854, 12.371], [-1.449, 4.182, 10.878], [-5.794, 6.691, 10.878], [-7.243, 4.182, 10.878], [-4.346, 4.182, 10.878], [-7.243, 9.2, 10.878], [-2.897, 1.673, 10.878], [-2.897, 6.691, 10.878], [-2.897, 3.345, 9.368], [-7.243, 5.854, 9.368], [-1.448, 0.836, 9.368], [-5.794, 3.345, 9.368], [-1.448, 5.854, 9.368], [-5.794, 8.363, 9.368], [-4.346, 5.854, 9.368], [-1.448, 4.182, 8.676], [-5.794, 6.69, 8.676], [-7.243, 4.182, 8.676], [-4.345, 4.182, 8.676], [-7.243, 9.2, 8.676], [-2.897, 1.672, 8.676], [-2.897, 6.69, 8.676], [-2.896, 3.345, 7.167], [-7.242, 5.854, 7.167], [-1.448, 0.836, 7.167], [-5.794, 3.345, 7.167], [-1.448, 5.854, 7.167], [-5.794, 8.363, 7.167], [-4.345, 5.854, 7.167], [-2.896, 5.017, 5.5], [-7.242, 7.526, 5.5], [-1.448, 2.508, 5.5], [-5.794, 5.017, 5.5], [-8.691, 10.036, 5.5], [-4.345, 2.508, 5.5], [-4.345, 7.526, 5.5], [-4.345, 4.181, 5.547], [-1.448, 4.181, 5.547], [-2.896, 1.672, 5.547], [-7.242, 4.181, 5.547], [-2.896, 6.69, 5.547], [-7.242, 9.199, 5.547], [-5.793, 6.69, 5.547], [-8.163, 11.217, 20.845], [-6.534, 6.597, 20.842], [-5.947, 9.524, 20.741], [-4.118, 4.969, 20.822], [-10.999, 10.241, 20.742], [-9.102, 5.488, 20.746], [-8.688, 8.419, 20.68], [-9.313, 9.959, 23.106], [-7.448, 5.296, 23.149], [-7.034, 8.216, 23.107], [-6.575, 11.06, 23.146], [-4.761, 6.418, 23.142], [-11.575, 11.77, 23.121], [-9.687, 7.112, 23.098], [-10.315, 8.681, 25.452], [-9.901, 11.548, 25.452], [-8.039, 6.888, 25.452], [-7.625, 9.756, 25.452], [-5.762, 5.096, 25.452], [-5.348, 7.964, 25.452], [-3.486, 3.304, 25.452], [-8.246, 11.309, 27.805], [-6.383, 6.65, 27.805], [-5.969, 9.517, 27.805], [-4.107, 4.857, 27.805], [-10.936, 10.234, 27.805], [-9.073, 5.574, 27.805], [-8.659, 8.442, 27.805]]}, "work_of_adhesion_is_capped": "The calculated work to part is larger than the metal's own work of cohesion, so the work of adhesion is the latter. The work to part is the interface's, and a margin of under about 0.1 J/m² doesn't settle which would break first.", "run_times": ["search of a film's placings with PET-MAD (112 atoms): 52 s on 16 vCPUs (AMD EPYC).", "r²SCAN+rVV10 relaxation of a slab, 5 runs (28 to 112 atoms): 147 to 433 s each on 16 vCPUs (Intel Xeon)."]}